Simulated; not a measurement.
{"formula": "BaMgRuGa2", "space_group": "P4/mmm", "property": "Bader charges", "method": {"name": "r²SCAN, with Bader's analysis of the density", "program": "our DFT code", "known_error": "In our tests on over 100 crystals, our DFT code's and VASP's mean charges of an element differed by 0.01 e in the median, and by about 0.3 e at most, in perchlorates, where our DFT code's match a calculation with all the electrons."}, "notes": ["A Bader charge is not an oxidation state: in a salt it's usually smaller, and in an alloy it also counts how the atoms share the space.", "Our own script averages the atoms' charges, and gives any maximum of the density on a bond between two like atoms of a non-metal or metalloid to those atoms.", "Electrons between the atoms, as in an electride, count as an atom's unless the density has a maximum there."], "values": {"mean_charges_e": {"Ba": 1.14, "Mg": 1.3, "Ru": -2.07, "Ga": -0.19}, "mean_basin_volumes_Å3": {"Ba": 28.7, "Mg": 9.7, "Ru": 33.0, "Ga": 23.8}}, "structure": {"cell": {"a": 4.864, "c": 5.029}, "sites": [["Ba", "1a", 0, 0, 0], ["Mg", "1c", 0.5, 0.5, 0], ["Ru", "1d", 0.5, 0.5, 0.5], ["Ga", "2e", 0, 0.5, 0.5]], "relaxed_in": "r²SCAN", "starting_structure": "a calculated one from the Open Quantum Materials Database"}, "ground_state": {"method": "r²SCAN", "program": "our DFT code", "energy_above_hull_meV_per_atom": 0, "magnetic_order": "none"}, "run_times": {"this_property": ["Our DFT code, r²SCAN single point with Bader charges (5 atoms, 686 k-points): 17 s on 4 vCPUs (AMD EPYC)."]}}